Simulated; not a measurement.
{"formula": "TiSn9O20", "space_group": "C2/m", "property": "band gap under pressure", "method": {"name": "r²SCAN, from cells of slightly less and more volume with the shape and atoms relaxed, at 0 K", "program": "dft", "known_error": "In our tests of r²SCAN on nine mostly stiff crystals without moments, the gap's dE/d ln V was on average 1.0 eV from the measured one and its dE/dP 7 meV per GPa, though a soft crystal's error per GPa can be many times that."}, "notes": ["The slopes leave out spin–orbit coupling, which can change them.", "The remaining notes are on the crystal's structure and ground state.", "The gap in r²SCAN is typically 20 to 30% too narrow, by our tests."], "values": {"gap_slope_with_pressure_meV_per_GPa": 50.7, "gap_slope_with_log_volume_eV": -10.5, "least_direct_gap_slope_with_log_volume_eV": null, "hydrostatic_bulk_modulus_GPa": 206}, "structure": {"cell": {"a": 14.379, "b": 6.705, "c": 7.425, "beta": 92.48}, "sites": [["Ti", "2a", 0, 0, 0], ["Sn", "2c", 0, 0, 0.5], ["Sn", "4i", 0.1976, 0, 0.1988], ["Sn", "4i", 0.1994, 0, 0.7015], ["Sn", "4i", 0.3992, 0, 0.4013], ["Sn", "4i", 0.4012, 0, 0.9022], ["O", "4g", 0, 0.2987, 0], ["O", "4i", 0.0565, 0, 0.2469], ["O", "4i", 0.1329, 0, 0.9428], ["O", "4i", 0.2599, 0, 0.4554], ["O", "4i", 0.338, 0, 0.1451], ["O", "4i", 0.4618, 0, 0.6567], ["O", "8j", 0.1009, 0.1946, 0.5952], ["O", "8j", 0.1999, 0.3056, 0.1976]], "relaxed_in": "r²SCAN", "starting_structure": "a calculated one from the Materials Project"}, "ground_state": {"method": "r²SCAN", "program": "dft", "energy_above_hull_meV_per_atom": 11, "band_gap_eV": 2.21, "band_gap_with_spin_orbit_eV": 2.21, "magnetic_order": "none"}, "notes_on_the_results": {"notes": ["With 2% less and more volume (steps of 0.02 in ln V), and the shape and atoms relaxed, the pressure changes by +4.33 and −3.91 GPa, which is a bulk modulus of 206 GPa. Each 1% of volume changes a by 0.23%, b by 0.41% and c by 0.37%, and the angles too.", "The r²SCAN gap changes by +213 meV when squeezed and by −205 meV when stretched, so dE/d ln V is −10.45 eV and dE/dP is 50.7 meV per GPa.", "The least direct gap is given no slope, since the cell folds the bands of a smaller one."]}, "run_times": {"this_property": ["r²SCAN relaxation in a fixed cell, 7 runs (30 atoms, 120 k-points): from 21 s (2 steps) to 40 s (3 steps) on 16 vCPUs (AMD EPYC), summing to 3.7 min.", "r²SCAN single point with band energies, 3 runs (30 atoms, 36 k-points, bands at 46 k-points): 11 to 14 s each on 16 vCPUs (AMD EPYC), summing to 38 s.", "Together these used 70 vCPU-minutes."]}}